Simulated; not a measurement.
{"formula": "SrGa4", "space_group": "I4/mmm", "property": "surface energy and work function", "of": {"face": "(0 0 1)", "termination": "half a plane of Sr, with Ga at 1.26 Å beneath it as cut"}, "method": {"name": "r²SCAN on a slab", "program": "dft", "known_error": "In our r²SCAN tests, work functions were 0.2 eV too low on average and up to 0.7 (37 faces of 16 crystals), and five elements' mean surface energies within 21% of measurement; compounds' are untested."}, "notes": ["The surface stress is rough: in our test on one face of a metal, it went from 0.8 to 1.9 N/m with the mesh and the thickness.", "The cut leaves half of one plane on each side, and a face that ends in a whole plane can have very different values.", "The cut breaks 40.7 Sr–Ga (3.38 to 3.47 Å) and 5.1 Ga–Ga (2.51 Å) bonds per nm², for the two new faces together.", "The slab is bare and stoichiometric. A learned potential (PET-OMat) chose its cut and starting positions, from which r²SCAN relaxed it. A reconstruction may have been missed, and no other thickness was tried."], "structure": {"cell": {"a": 4.432, "c": 10.676}, "sites": [["Sr", "2a", 0, 0, 0], ["Ga", "4d", 0, 0.5, 0.25], ["Ga", "4e", 0, 0, 0.3823]], "relaxed_in": "r²SCAN", "starting_structure": "a measured one from the Crystallography Open Database", "slab": {"atoms": 30, "thickness_A": 16.0, "surface_cell": {"a": 4.43, "b": 8.86, "gamma": 90.0}}}, "values": {"surface_energy_J_per_m2": 1.02, "work_function_eV": 2.99, "tensile_surface_stress_averaged_over_directions_N_per_m": 1.2, "outer_atoms_move_out_from_slab_middle_A": {"Sr": -0.28}}, "ground_state": {"method": "r²SCAN", "program": "dft", "energy_above_hull_meV_per_atom": 0, "magnetic_order": "none"}, "notes_on_the_results": {"notes": ["Another cut of this face gives 0.97 J/m², as the mean of its two sides."]}, "run_times": {"this_property": ["The learned potential PET-OMat, first guess at the structure, which DFT may not use (5 atoms): 9 s on 4 vCPUs (AMD EPYC).", "The learned potential PET-OMat, screening and relaxations of candidate slabs, 3 runs (at most 112 atoms): from 36 s (1 face) to 2.8 min (12 faces) on 16 vCPUs, summing to 4.1 min.", "r²SCAN relaxation in a fixed cell, 5 runs (cell with vacuum): from 34 s (30 atoms, 45 k-points, 5 steps) to 60 s (40 atoms, 36 k-points, 5 steps) on 16 vCPUs (AMD EPYC), summing to 3.8 min.", "r²SCAN single point, 7 runs: from 17 s (10 atoms, 1,183 k-points) to 64 s (40 atoms, 65 k-points, cell with vacuum) on 16 vCPUs (AMD EPYC), summing to 4.9 min.", "r²SCAN single point, 3 runs (5 atoms): from 15 s (13×13×13 k-mesh) to 46 s (1,944 k-points) on 4 vCPUs (AMD EPYC), summing to 1.7 min.", "Together these used 3.5 vCPU-hours.", "These runs were for 5 cuts of its faces together."]}}